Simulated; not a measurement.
{"series": "Defects on C's site in diamond, at a charge of 0, as scatterers of heat", "what_changes": "the guest", "about": "These values are gathered from the members' own records, and the series may have further members that aren't given here. A pair of members is compared in the methods that have both. The methods disagree on it if two put it in opposite orders, each by more than any stated margin, and it's otherwise too close to tell if one is within that margin. Signs are counted likewise. A percentage is null where the mean size is within the margin. Agreement between methods doesn't show that they're right.", "quantities": [{"quantity": "the thermal resistivity that 1e20 defects per cm³ add at 300 K, in m K/kW", "methods_and_checks": ["Each value is from VASP's force constants in that method, our T-matrix for one defect, and phono3py's Boltzmann equation, with our own sum over the three lowest branches. HSE06 and PBEsol take part of their force constants from r²SCAN, so the three aren't independent. Scattering by free carriers is left out, and for dopants that give them the measured added resistivity is typically four times r²SCAN's. For other impurities r²SCAN's is typically off by a factor of 1.6, either way. Both missed our pass mark of 1.5. Defects nearly always lower the conductivity, so the tally of signs says little here."], "members": [{"member": "H", "note": "In r²SCAN the guest has moved 0.6 Å off the site of the C that it replaces, so it isn't a plain substitution.", "r²SCAN": 1.09, "HSE06": 1.01, "PBEsol": 1.58}, {"member": "Li", "note": "It's rough in r²SCAN, for a reason that its own record gives.", "r²SCAN": 1.37}, {"member": "B", "note": "It's rough in every method, for a reason that its own record gives.", "r²SCAN": 0.369, "HSE06": 0.352, "PBEsol": 0.393}, {"member": "N", "r²SCAN": 0.528, "HSE06": 0.469, "PBEsol": 0.501}, {"member": "O", "r²SCAN": 0.939, "HSE06": 0.831, "PBEsol": 0.907}, {"member": "F", "r²SCAN": 1.24, "HSE06": 1.12, "PBEsol": 1.3}, {"member": "Na", "note": "It's rough in r²SCAN and HSE06, for a reason that its own record gives.", "r²SCAN": 1.35, "HSE06": 1.26, "PBEsol": 1.45}, {"member": "Mg", "note": "It's rough in every method, for a reason that its own record gives.", "r²SCAN": 3.23, "HSE06": 2.87, "PBEsol": 3.04}, {"member": "Si", "r²SCAN": 0.728, "HSE06": 0.658, "PBEsol": 0.73}, {"member": "S", "note": "It's rough in HSE06 and PBEsol, for a reason that its own record gives.", "r²SCAN": 1.87, "HSE06": 1.67, "PBEsol": 2.05}, {"member": "Ca", "note": "It's rough in every method, for a reason that its own record gives.", "r²SCAN": 1.71, "HSE06": 1.52, "PBEsol": 1.73}, {"member": "Ti", "r²SCAN": 1.56, "HSE06": 1.38, "PBEsol": 1.49}, {"member": "V", "note": "It's rough in r²SCAN, for a reason that its own record gives.", "r²SCAN": 1.71}, {"member": "Cr", "r²SCAN": 1.43, "HSE06": 1.31, "PBEsol": 1.43}, {"member": "Fe", "r²SCAN": 1.26, "HSE06": 1.16, "PBEsol": 1.25}, {"member": "Cu", "r²SCAN": 1.35, "HSE06": 1.25, "PBEsol": 1.33}, {"member": "Zn", "note": "It's rough in every method, for a reason that its own record gives.", "r²SCAN": 2.73, "HSE06": 2.43, "PBEsol": 2.93}, {"member": "Ge", "r²SCAN": 1.39, "HSE06": 1.27, "PBEsol": 1.37}, {"member": "Se", "note": "It's rough in PBEsol, for a reason that its own record gives.", "r²SCAN": 2.46, "PBEsol": 2.59}, {"member": "Y", "note": "It's rough in r²SCAN and HSE06, for a reason that its own record gives.", "r²SCAN": 2.55, "HSE06": 2.37}, {"member": "Zr", "r²SCAN": 2.09, "HSE06": 1.86, "PBEsol": 1.99}, {"member": "Mo", "r²SCAN": 1.75, "HSE06": 1.62, "PBEsol": 1.75}, {"member": "Ru", "r²SCAN": 1.48, "HSE06": 1.38, "PBEsol": 1.46}, {"member": "Ag", "r²SCAN": 1.56, "HSE06": 1.45, "PBEsol": 1.54}, {"member": "Sn", "r²SCAN": 1.8, "HSE06": 1.66, "PBEsol": 1.76}, {"member": "Sb", "note": "It's rough in r²SCAN, for a reason that its own record gives.", "r²SCAN": 2.14}, {"member": "Ba", "r²SCAN": 2.38, "HSE06": 2.18, "PBEsol": 2.31}, {"member": "La", "note": "It's rough in every method, for a reason that its own record gives.", "r²SCAN": 2.35, "HSE06": 2.19, "PBEsol": 2.29}, {"member": "Ce", "r²SCAN": 2.15, "HSE06": 2.01, "PBEsol": 2.11}, {"member": "Gd", "note": "It's rough in r²SCAN, for a reason that its own record gives.", "r²SCAN": 2.73}, {"member": "Er", "note": "It's rough in r²SCAN, for a reason that its own record gives.", "r²SCAN": 2.55}, {"member": "Hf", "r²SCAN": 2.45, "HSE06": 2.25, "PBEsol": 2.36}, {"member": "W", "r²SCAN": 2.06, "HSE06": 1.93, "PBEsol": 2.03}, {"member": "Au", "r²SCAN": 1.77, "HSE06": 1.64, "PBEsol": 1.74}, {"member": "Bi", "r²SCAN": 2.32, "HSE06": 2.16, "PBEsol": 2.19}], "agreement": {"all methods": {"on_each_member's_sign": {"agree": 30, "disagree": 0}, "on_each_pair's_order": {"agree": 414, "disagree": 17, "too_close_to_tell": 3}}, "HSE06 against r²SCAN": {"on_each_member's_sign": {"agree": 29, "disagree": 0}, "on_each_pair's_order": {"agree": 401, "disagree": 2, "too_close_to_tell": 3}, "mean_difference": -0.146, "mean_absolute_difference_as_percent_of_the_mean_size": 8.5, "mean_absolute_difference_in_changes_between_members_as_percent_of_their_mean_size": 9.9}, "PBEsol against r²SCAN": {"on_each_member's_sign": {"agree": 29, "disagree": 0}, "on_each_pair's_order": {"agree": 388, "disagree": 16, "too_close_to_tell": 2}, "mean_difference": 0.00714, "mean_absolute_difference_as_percent_of_the_mean_size": 4.5, "mean_absolute_difference_in_changes_between_members_as_percent_of_their_mean_size": 15.7}}}, {"quantity": "the fall in the conductivity, as a mean over directions, at 300 K with 1e20 defects per cm³, in per cent", "methods_and_checks": ["Each value is from VASP's force constants in that method, our T-matrix for one defect, and phono3py's Boltzmann equation, with our own sum over the three lowest branches. HSE06 and PBEsol take part of their force constants from r²SCAN, so the three aren't independent. Scattering by free carriers is left out, and for dopants that give them the measured added resistivity is typically four times r²SCAN's. For other impurities r²SCAN's is typically off by a factor of 1.6, either way. Both missed our pass mark of 1.5. Defects nearly always lower the conductivity, so the tally of signs says little here."], "members": [{"member": "H", "note": "In r²SCAN the guest has moved 0.6 Å off the site of the C that it replaces, so it isn't a plain substitution.", "r²SCAN": 71.0, "HSE06": 71.7, "PBEsol": 77.8}, {"member": "Li", "note": "It's rough in r²SCAN, for a reason that its own record gives.", "r²SCAN": 75.5}, {"member": "B", "note": "It's rough in every method, for a reason that its own record gives.", "r²SCAN": 45.4, "HSE06": 47.0, "PBEsol": 46.6}, {"member": "N", "r²SCAN": 54.3, "HSE06": 54.1, "PBEsol": 52.7}, {"member": "O", "r²SCAN": 67.9, "HSE06": 67.6, "PBEsol": 66.8}, {"member": "F", "r²SCAN": 73.6, "HSE06": 73.7, "PBEsol": 74.3}, {"member": "Na", "note": "It's rough in r²SCAN and HSE06, for a reason that its own record gives.", "r²SCAN": 75.3, "HSE06": 76.0, "PBEsol": 76.3}, {"member": "Mg", "note": "It's rough in every method, for a reason that its own record gives.", "r²SCAN": 87.9, "HSE06": 87.8, "PBEsol": 87.1}, {"member": "Si", "r²SCAN": 62.1, "HSE06": 62.3, "PBEsol": 61.9}, {"member": "S", "note": "It's rough in HSE06 and PBEsol, for a reason that its own record gives.", "r²SCAN": 80.9, "HSE06": 80.7, "PBEsol": 82.0}, {"member": "Ca", "note": "It's rough in every method, for a reason that its own record gives.", "r²SCAN": 79.4, "HSE06": 79.2, "PBEsol": 79.4}, {"member": "Ti", "r²SCAN": 77.8, "HSE06": 77.7, "PBEsol": 76.8}, {"member": "V", "note": "It's rough in r²SCAN, for a reason that its own record gives.", "r²SCAN": 79.4}, {"member": "Cr", "r²SCAN": 76.3, "HSE06": 76.8, "PBEsol": 76.0}, {"member": "Fe", "r²SCAN": 74.0, "HSE06": 74.4, "PBEsol": 73.5}, {"member": "Cu", "r²SCAN": 75.2, "HSE06": 75.8, "PBEsol": 74.8}, {"member": "Zn", "note": "It's rough in every method, for a reason that its own record gives.", "r²SCAN": 86.0, "HSE06": 85.9, "PBEsol": 86.7}, {"member": "Ge", "r²SCAN": 75.8, "HSE06": 76.2, "PBEsol": 75.2}, {"member": "Se", "note": "It's rough in PBEsol, for a reason that its own record gives.", "r²SCAN": 84.7, "PBEsol": 85.2}, {"member": "Y", "note": "It's rough in r²SCAN and HSE06, for a reason that its own record gives.", "r²SCAN": 85.2, "HSE06": 85.6}, {"member": "Zr", "r²SCAN": 82.5, "HSE06": 82.4, "PBEsol": 81.5}, {"member": "Mo", "r²SCAN": 79.7, "HSE06": 80.3, "PBEsol": 79.5}, {"member": "Ru", "r²SCAN": 77.0, "HSE06": 77.6, "PBEsol": 76.5}, {"member": "Ag", "r²SCAN": 77.8, "HSE06": 78.5, "PBEsol": 77.4}, {"member": "Sn", "r²SCAN": 80.2, "HSE06": 80.7, "PBEsol": 79.6}, {"member": "Sb", "note": "It's rough in r²SCAN, for a reason that its own record gives.", "r²SCAN": 82.8}, {"member": "Ba", "r²SCAN": 84.3, "HSE06": 84.6, "PBEsol": 83.7}, {"member": "La", "note": "It's rough in every method, for a reason that its own record gives.", "r²SCAN": 84.1, "HSE06": 84.6, "PBEsol": 83.6}, {"member": "Ce", "r²SCAN": 82.9, "HSE06": 83.5, "PBEsol": 82.4}, {"member": "Gd", "note": "It's rough in r²SCAN, for a reason that its own record gives.", "r²SCAN": 86.0}, {"member": "Er", "note": "It's rough in r²SCAN, for a reason that its own record gives.", "r²SCAN": 85.2}, {"member": "Hf", "r²SCAN": 84.7, "HSE06": 85.0, "PBEsol": 84.0}, {"member": "W", "r²SCAN": 82.3, "HSE06": 82.9, "PBEsol": 81.8}, {"member": "Au", "r²SCAN": 79.9, "HSE06": 80.5, "PBEsol": 79.5}, {"member": "Bi", "r²SCAN": 83.9, "HSE06": 84.5, "PBEsol": 83.0}], "agreement": {"margin": 1.0, "all methods": {"on_each_member's_sign": {"agree": 30, "disagree": 0}, "on_each_pair's_order": {"agree": 375, "disagree": 7, "too_close_to_tell": 52}}, "HSE06 against r²SCAN": {"on_each_member's_sign": {"agree": 29, "disagree": 0}, "on_each_pair's_order": {"agree": 369, "disagree": 0, "too_close_to_tell": 37}, "mean_difference": 0.352, "mean_absolute_difference_as_percent_of_the_mean_size": 0.6, "mean_absolute_difference_in_changes_between_members_as_percent_of_their_mean_size": 4.6}, "PBEsol against r²SCAN": {"on_each_member's_sign": {"agree": 29, "disagree": 0}, "on_each_pair's_order": {"agree": 355, "disagree": 7, "too_close_to_tell": 44}, "mean_difference": -0.0448, "mean_absolute_difference_as_percent_of_the_mean_size": 1.1, "mean_absolute_difference_in_changes_between_members_as_percent_of_their_mean_size": 12.6}}}, {"quantity": "the guest's mean stiffness against being moved alone, as a change in per cent from that of the atom that it replaces", "methods_and_checks": ["Each value is from VASP's force constants in that method, our T-matrix for one defect, and phono3py's Boltzmann equation, with our own sum over the three lowest branches. HSE06 and PBEsol take part of their force constants from r²SCAN, so the three aren't independent. Scattering by free carriers is left out, and for dopants that give them the measured added resistivity is typically four times r²SCAN's. For other impurities r²SCAN's is typically off by a factor of 1.6, either way. Both missed our pass mark of 1.5."], "members": [{"member": "H", "note": "In r²SCAN the guest has moved 0.6 Å off the site of the C that it replaces, so it isn't a plain substitution.", "r²SCAN": -68.0, "HSE06": -69.0, "PBEsol": -67.0}, {"member": "Li", "note": "It's rough in r²SCAN, for a reason that its own record gives.", "r²SCAN": -71.0}, {"member": "B", "note": "It's rough in every method, for a reason that its own record gives.", "r²SCAN": -22.0, "HSE06": -25.0, "PBEsol": -21.0}, {"member": "N", "r²SCAN": -13.0, "HSE06": -11.0, "PBEsol": -13.0}, {"member": "O", "r²SCAN": -37.0, "HSE06": -35.0, "PBEsol": -39.0}, {"member": "F", "r²SCAN": -53.0, "HSE06": -52.0, "PBEsol": -65.0}, {"member": "Na", "note": "It's rough in r²SCAN and HSE06, for a reason that its own record gives.", "r²SCAN": -61.0, "HSE06": -62.0, "PBEsol": -61.0}, {"member": "Mg", "note": "It's rough in every method, for a reason that its own record gives.", "r²SCAN": -44.0, "HSE06": -47.0, "PBEsol": -45.0}, {"member": "Si", "r²SCAN": 13.0, "HSE06": 9.0, "PBEsol": 11.0}, {"member": "S", "note": "It's rough in HSE06 and PBEsol, for a reason that its own record gives.", "r²SCAN": -1.0, "HSE06": -2.0, "PBEsol": -6.0}, {"member": "Ca", "note": "It's rough in every method, for a reason that its own record gives.", "r²SCAN": -20.0, "HSE06": -19.0, "PBEsol": -23.0}, {"member": "Ti", "r²SCAN": -1.0, "HSE06": -4.0, "PBEsol": 0.0}, {"member": "V", "note": "It's rough in r²SCAN, for a reason that its own record gives.", "r²SCAN": -23.0}, {"member": "Cr", "r²SCAN": -17.0, "HSE06": -22.0, "PBEsol": -20.0}, {"member": "Fe", "r²SCAN": 0.0, "HSE06": -5.0, "PBEsol": -3.0}, {"member": "Cu", "r²SCAN": -31.0, "HSE06": -35.0, "PBEsol": -31.0}, {"member": "Zn", "note": "It's rough in every method, for a reason that its own record gives.", "r²SCAN": -36.0, "HSE06": -39.0, "PBEsol": -36.0}, {"member": "Ge", "r²SCAN": 16.0, "HSE06": 13.0, "PBEsol": 15.0}, {"member": "Se", "note": "It's rough in PBEsol, for a reason that its own record gives.", "r²SCAN": -13.0, "PBEsol": -19.0}, {"member": "Y", "note": "It's rough in r²SCAN and HSE06, for a reason that its own record gives.", "r²SCAN": -25.0, "HSE06": -27.0}, {"member": "Zr", "r²SCAN": 9.0, "HSE06": 7.0, "PBEsol": 11.0}, {"member": "Mo", "r²SCAN": -9.0, "HSE06": -15.0, "PBEsol": -12.0}, {"member": "Ru", "r²SCAN": 5.0, "HSE06": 0.0, "PBEsol": 3.0}, {"member": "Ag", "r²SCAN": -21.0, "HSE06": -24.0, "PBEsol": -20.0}, {"member": "Sn", "r²SCAN": 16.0, "HSE06": 13.0, "PBEsol": 15.0}, {"member": "Sb", "note": "It's rough in r²SCAN, for a reason that its own record gives.", "r²SCAN": 22.0}, {"member": "Ba", "r²SCAN": -4.0, "HSE06": -6.0, "PBEsol": -7.0}, {"member": "La", "note": "It's rough in every method, for a reason that its own record gives.", "r²SCAN": -15.0, "HSE06": -14.0, "PBEsol": -18.0}, {"member": "Ce", "r²SCAN": -27.0, "HSE06": -28.0, "PBEsol": -29.0}, {"member": "Gd", "note": "It's rough in r²SCAN, for a reason that its own record gives.", "r²SCAN": -18.0}, {"member": "Er", "note": "It's rough in r²SCAN, for a reason that its own record gives.", "r²SCAN": -12.0}, {"member": "Hf", "r²SCAN": 16.0, "HSE06": 15.0, "PBEsol": 19.0}, {"member": "W", "r²SCAN": 12.0, "HSE06": 5.0, "PBEsol": 8.0}, {"member": "Au", "r²SCAN": -11.0, "HSE06": -13.0, "PBEsol": -9.0}, {"member": "Bi", "r²SCAN": 16.0, "HSE06": 13.0, "PBEsol": 16.0}], "agreement": {"margin": 2.0, "all methods": {"on_each_member's_sign": {"agree": 26, "disagree": 0, "too_close_to_tell": 4}, "on_each_pair's_order": {"agree": 390, "disagree": 7, "too_close_to_tell": 37}}, "HSE06 against r²SCAN": {"on_each_member's_sign": {"agree": 25, "disagree": 0, "too_close_to_tell": 4}, "on_each_pair's_order": {"agree": 375, "disagree": 2, "too_close_to_tell": 29}, "mean_difference": -2.28, "mean_absolute_difference_as_percent_of_the_mean_size": 12.9, "mean_absolute_difference_in_changes_between_members_as_percent_of_their_mean_size": 9.5}, "PBEsol against r²SCAN": {"on_each_member's_sign": {"agree": 26, "disagree": 0, "too_close_to_tell": 3}, "on_each_pair's_order": {"agree": 371, "disagree": 2, "too_close_to_tell": 33}, "mean_difference": -1.55, "mean_absolute_difference_as_percent_of_the_mean_size": 11.0, "mean_absolute_difference_in_changes_between_members_as_percent_of_their_mean_size": 11.5}}}]}